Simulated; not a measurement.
{"material": "TiN(001) on NaCl(001) (rock salt structure)", "family": "metal films on oxides and halides", "design": {"metal": "TiN(001)", "substrate": "NaCl(001)"}, "interface": "TiN(001) on NaCl(001) (rock salt structure)", "metal_structure": "rock salt", "model": "A clean film on a clean face, at 0 K. It is strained to a common cell with at least six of its atoms to a layer, and never to a smaller one or a multiple of that, even where the two lattices match, so it usually meets the face at many different sites. The work of adhesion is the work to part them, or twice the metal's surface energy if that is less. The contact angle follows from it by the Young–Dupré equation.", "method": "r²SCAN+rVV10 with PAW, in the DFT code. The learned potential PET-MAD searched for the face's reconstruction and the film's placing, and DFT relaxed the lowest that it found, with the ceramic's lower half held and the film's outer layers rigid. There is no dipole correction. Each material's crystal, the ceramic's surface energy and the metal's were calculated once beforehand, and aren't among this design's timed runs. The crystals are from the DFT code, and a surface energy whose method isn't given above is from the DFT code.", "check_against_measurements": {"summary": "The work of adhesion was compared with published wetting, mostly read at second hand (Harding 1970, Ogino 1973, Li 1992, Gladkikh 2015, and others). Nearly all is of liquid drops, whose works were divided by 0.78, the median ratio of the liquids' measured tensions to the calculated surface energies. On 46 pairs, changes were 0.73 J/m² off, against 0.84 for predicting none, but changes of substrate alone were no better than predicting none, and Fe, Co and Ni on silica came out about 1 J/m² too low. So the least change is supported only for a change of metal. A single contact angle, fitted to all pairs, does better, at 0.60. Pairs that reacted in the laboratory were left out, though some are allowed here, such as Ti on MgO. The angle was not scored, and the height and the barrier are unchecked. Three pairs that were found later, on Y₂O₃ and BaTiO₃, were missed by 0.4 to 0.6 J/m², and leave those figures nearly as they are. Only 16 of the listed crystals were compared, so the rest are unchecked, as are films of Sb, Bi and compounds.", "properties": {"work of adhesion": {"bar": "missed, with an error in a change of 0.73 J/m² where at most 0.45 was allowed, and 73% of signs right where 80% were needed", "least_change_taken_as_resolved": "0.8 J/m²"}}, "failed": {"a work of adhesion's change between two substrates": "an error in a change of 0.68 J/m², against a bar of 0.45 and 0.60 for predicting no change"}}, "warnings": ["The film is perfectly ordered, and none of its elements is let gather at a face. Its contact angle is only formal."], "work_of_adhesion_J_per_m2": 0.35, "work_to_part_J_per_m2": 0.35, "work_to_part_before_sides_relax_J_per_m2": 0.38, "work_to_part_by_PET_MAD_J_per_m2": 0.19, "given_back_as_sides_relax_J_per_m2": {"film": 0.02, "ceramic": 0.01}, "contact_angle_degrees": 144, "metal_surface_energy_J_per_m2": 1.78, "ceramic_surface_energy_mean_of_both_faces_J_per_m2": 0.27, "first_layer_above_highest_ceramic_atom_angstrom": 2.99, "first_layer_to_nearest_ceramic_atom": {"N–Na": {"least_angstrom": 2.9, "mean_angstrom": 3.44, "film_atoms": 9, "film_atoms_near_the_least": 2, "near_means_within_angstrom": 0.35}, "N–Cl": {"least_angstrom": 3.25, "mean_angstrom": 3.47, "film_atoms": 9, "film_atoms_near_the_least": 7, "near_means_within_angstrom": 0.35}, "Ti–Na": {"least_angstrom": 3.41, "mean_angstrom": 3.64, "film_atoms": 9, "film_atoms_near_the_least": 7, "near_means_within_angstrom": 0.35}, "Ti–Cl": {"least_angstrom": 3.0, "mean_angstrom": 3.55, "film_atoms": 9, "film_atoms_near_the_least": 2, "near_means_within_angstrom": 0.35}}, "in_the_top_angstrom_of_a_cell_of_the_bare_face": "1 Cl and 1 Na", "area_angstrom2": 77.5, "film_principal_strains": [-0.0179, -0.0179], "angle_as_laid_between_film_shortest_in_plane_bond_and_face_shortest_repeat_degrees": 18.4, "k_mesh": [3, 3, 1], "electron_barrier_with_HSE06_edges_eV": 1.58, "ceramic_HSE06_gap_on_its_mesh_eV": 6.65, "barrier_range_over_the_middle_atoms_eV": 0.2, "barrier_definition": "The bulk's HSE06 conduction edge, lined up on the electrostatic potential at the slab's middle atoms, less the slab's r²SCAN+rVV10 Fermi level. The range is the span of those atoms' line-ups. That span is between single sites of a thin, relaxed slab, and isn't the mean's error. In 173 test designs the innermost atoms alone moved the mean by at most about 0.25 eV.", "structure_relaxed_by_PET_MAD": {"cell_angstrom": [[3.937, 7.873, 0.0], [-7.873, 3.937, 0.0], [0.0, 0.0, 26.357]], "elements": ["Na", "Na", "Na", "Na", "Na", "Cl", "Cl", "Cl", "Cl", "Cl", "Na", "Na", "Na", "Na", "Na", "Cl", "Cl", "Cl", "Cl", "Cl", "Na", "Na", "Na", "Na", "Na", "Cl", "Cl", "Cl", "Cl", "Cl", "Ti", "Ti", "Ti", "Ti", "Ti", "Ti", "Ti", "Ti", "Ti", "N", "N", "N", "N", "N", "N", "N", "N", "N", "Ti", "Ti", "Ti", "Ti", "Ti", "Ti", "Ti", "Ti", "Ti", "N", "N", "N", "N", "N", "N", "N", "N", "N", "Ti", "Ti", "Ti", "Ti", "Ti", "Ti", "Ti", "Ti", "Ti", "N", "N", "N", "N", "N", "N", "N", "N", "N", "Ti", "Ti", "Ti", "Ti", "Ti", "Ti", "Ti", "Ti", "Ti", "N", "N", "N", "N", "N", "N", "N", "N", "N"], "positions_angstrom": [[-1.966, 5.905, 5.595], [-1.966, 9.842, 5.595], [-5.903, 5.905, 5.595], [1.97, 5.905, 5.595], [-1.966, 1.969, 5.595], [-3.935, 3.937, 5.5], [-3.935, 7.873, 5.5], [-7.872, 3.937, 5.5], [0.001, 3.937, 5.5], [0.001, 7.873, 5.5], [-3.937, 3.937, 8.342], [-3.937, 7.873, 8.342], [0.0, 0.0, 8.342], [-0.0, 3.937, 8.342], [-0.0, 7.873, 8.342], [-1.968, 5.905, 8.342], [-1.968, 9.842, 8.342], [-5.905, 5.905, 8.342], [1.968, 5.905, 8.342], [-1.968, 1.968, 8.342], [-1.957, 5.898, 11.056], [-1.981, 9.828, 11.048], [-5.91, 5.92, 11.067], [1.966, 5.899, 11.111], [-1.952, 1.952, 11.047], [-3.969, 3.934, 11.418], [-3.944, 7.832, 11.197], [-7.848, 3.914, 11.224], [-0.031, 3.97, 11.184], [0.051, 7.893, 11.259], [-2.874, 6.629, 14.6], [-0.245, 5.297, 14.584], [-5.489, 7.929, 14.588], [-4.178, 3.994, 14.511], [-1.551, 2.684, 14.615], [-6.816, 5.303, 14.603], [-1.558, 9.238, 14.618], [1.054, 7.931, 14.568], [-4.18, 10.563, 14.582], [-0.916, 7.274, 14.426], [1.725, 5.96, 14.352], [-3.518, 8.594, 14.436], [-2.203, 4.656, 14.4], [0.412, 3.329, 14.435], [-4.846, 5.97, 14.39], [-3.523, 2.022, 14.412], [-0.908, 0.726, 14.421], [-6.153, 3.332, 14.406], [-3.533, 8.592, 16.627], [-0.899, 7.269, 16.622], [1.721, 5.966, 16.6], [-4.838, 5.953, 16.605], [-2.225, 4.652, 16.609], [0.415, 3.341, 16.628], [-6.143, 3.343, 16.61], [-3.529, 2.034, 16.612], [-0.91, 0.708, 16.621], [-2.871, 6.62, 16.602], [-0.246, 5.304, 16.595], [-5.493, 7.93, 16.597], [-4.181, 3.994, 16.575], [-1.556, 2.682, 16.607], [-6.809, 5.305, 16.602], [-1.558, 9.242, 16.609], [1.064, 7.931, 16.589], [-4.181, 10.556, 16.595], [-2.87, 6.62, 18.744], [-0.245, 5.308, 18.744], [-5.494, 7.932, 18.744], [-4.182, 3.996, 18.744], [-1.558, 2.684, 18.744], [-6.806, 5.308, 18.744], [-1.558, 9.244, 18.744], [1.067, 7.932, 18.744], [-4.182, 10.557, 18.744], [-0.901, 7.276, 18.744], [1.723, 5.964, 18.744], [-3.526, 8.588, 18.744], [-2.214, 4.652, 18.744], [0.411, 3.34, 18.744], [-4.838, 5.964, 18.744], [-3.526, 2.027, 18.744], [-0.901, 0.715, 18.744], [-6.15, 3.34, 18.744], [-3.526, 8.588, 20.857], [-0.901, 7.276, 20.857], [1.723, 5.964, 20.857], [-4.838, 5.964, 20.857], [-2.214, 4.652, 20.857], [0.411, 3.34, 20.857], [-6.15, 3.34, 20.857], [-3.526, 2.027, 20.857], [-0.901, 0.715, 20.857], [-2.87, 6.62, 20.857], [-0.245, 5.308, 20.857], [-5.494, 7.932, 20.857], [-4.182, 3.996, 20.857], [-1.558, 2.684, 20.857], [-6.806, 5.308, 20.857], [-1.558, 9.244, 20.857], [1.067, 7.932, 20.857], [-4.182, 10.557, 20.857]]}, "structure_relaxed_by_DFT": {"cell_angstrom": [[3.937, 7.873, 0.0], [-7.873, 3.937, 0.0], [0.0, 0.0, 26.357]], "elements": ["Na", "Na", "Na", "Na", "Na", "Cl", "Cl", "Cl", "Cl", "Cl", "Na", "Na", "Na", "Na", "Na", "Cl", "Cl", "Cl", "Cl", "Cl", "Na", "Na", "Na", "Na", "Na", "Cl", "Cl", "Cl", "Cl", "Cl", "Ti", "Ti", "Ti", "Ti", "Ti", "Ti", "Ti", "Ti", "Ti", "N", "N", "N", "N", "N", "N", "N", "N", "N", "Ti", "Ti", "Ti", "Ti", "Ti", "Ti", "Ti", "Ti", "Ti", "N", "N", "N", "N", "N", "N", "N", "N", "N", "Ti", "Ti", "Ti", "Ti", "Ti", "Ti", "Ti", "Ti", "Ti", "N", "N", "N", "N", "N", "N", "N", "N", "N", "Ti", "Ti", "Ti", "Ti", "Ti", "Ti", "Ti", "Ti", "Ti", "N", "N", "N", "N", "N", "N", "N", "N", "N"], "positions_angstrom": [[-1.966, 5.905, 5.595], [-1.966, 9.842, 5.595], [-5.903, 5.905, 5.595], [1.97, 5.905, 5.595], [-1.966, 1.969, 5.595], [-3.935, 3.937, 5.5], [-3.935, 7.873, 5.5], [-7.872, 3.937, 5.5], [0.001, 3.937, 5.5], [0.001, 7.873, 5.5], [-3.937, 3.937, 8.342], [-3.937, 7.873, 8.342], [0.0, 0.0, 8.342], [0.0, 3.937, 8.342], [0.0, 7.873, 8.342], [-1.968, 5.905, 8.342], [-1.968, 9.842, 8.342], [-5.905, 5.905, 8.342], [1.968, 5.905, 8.342], [-1.968, 1.968, 8.342], [-1.956, 5.888, 11.098], [-1.995, 9.864, 11.069], [-5.872, 5.925, 11.109], [1.948, 5.906, 11.217], [-1.97, 1.942, 11.072], [-3.964, 3.932, 11.289], [-3.935, 7.841, 11.1], [-7.853, 3.918, 11.128], [-0.035, 3.96, 11.098], [0.038, 7.906, 11.145], [-2.879, 6.63, 14.369], [-0.236, 5.294, 14.348], [-5.481, 7.93, 14.355], [-4.172, 3.993, 14.28], [-1.546, 2.692, 14.384], [-6.814, 5.296, 14.373], [-1.547, 9.234, 14.387], [1.056, 7.928, 14.329], [-4.174, 10.569, 14.343], [-0.912, 7.27, 14.228], [1.731, 5.958, 14.104], [-3.513, 8.594, 14.245], [-2.199, 4.658, 14.182], [0.418, 3.327, 14.251], [-4.845, 5.968, 14.164], [-3.516, 2.02, 14.197], [-0.904, 0.727, 14.221], [-6.147, 3.328, 14.188], [-3.53, 8.593, 16.392], [-0.889, 7.266, 16.386], [1.728, 5.967, 16.353], [-4.832, 5.95, 16.366], [-2.222, 4.652, 16.37], [0.422, 3.344, 16.394], [-6.136, 3.342, 16.372], [-3.522, 2.034, 16.373], [-0.907, 0.704, 16.384], [-2.866, 6.622, 16.378], [-0.244, 5.304, 16.372], [-5.489, 7.928, 16.374], [-4.177, 3.993, 16.356], [-1.551, 2.682, 16.383], [-6.806, 5.306, 16.38], [-1.554, 9.24, 16.384], [1.068, 7.934, 16.367], [-4.174, 10.557, 16.371], [-2.866, 6.618, 18.514], [-0.242, 5.306, 18.514], [-5.49, 7.931, 18.514], [-4.178, 3.994, 18.514], [-1.554, 2.682, 18.514], [-6.803, 5.306, 18.514], [-1.554, 9.243, 18.514], [1.071, 7.931, 18.514], [-4.178, 10.555, 18.514], [-0.898, 7.274, 18.514], [1.727, 5.962, 18.514], [-3.522, 8.587, 18.514], [-2.21, 4.65, 18.514], [0.414, 3.338, 18.514], [-4.834, 5.962, 18.514], [-3.522, 2.026, 18.514], [-0.898, 0.714, 18.514], [-6.146, 3.338, 18.514], [-3.522, 8.587, 20.627], [-0.898, 7.274, 20.627], [1.727, 5.962, 20.627], [-4.834, 5.962, 20.627], [-2.21, 4.65, 20.627], [0.414, 3.338, 20.627], [-6.146, 3.338, 20.627], [-3.522, 2.026, 20.627], [-0.898, 0.714, 20.627], [-2.866, 6.618, 20.627], [-0.242, 5.306, 20.627], [-5.49, 7.931, 20.627], [-4.178, 3.994, 20.627], [-1.554, 2.682, 20.627], [-6.803, 5.306, 20.627], [-1.554, 9.243, 20.627], [1.071, 7.931, 20.627], [-4.178, 10.555, 20.627]]}, "run_times": ["search of a film's placings with PET-MAD (102 atoms): 62 s on 16 vCPUs (AMD EPYC).", "r²SCAN+rVV10 relaxation of a slab, 5 runs (30 to 102 atoms): 26 to 115 s each on 16 vCPUs (AMD EPYC, Intel Xeon).", "r²SCAN+rVV10 relaxation of a joined cell (102 atoms): 704 s on 16 vCPUs (Intel Xeon).", "r²SCAN+rVV10 relaxation of a bare slab, 2 runs (30 atoms): 54 to 116 s each on 16 vCPUs (Intel Xeon).", "r²SCAN+rVV10 relaxation of a bare film in the DFT code, 2 runs (72 atoms): 167 to 173 s each on 16 vCPUs (Intel Xeon).", "r²SCAN+rVV10 single point of a crystal (2 atoms): 12 s on 16 vCPUs (Intel Xeon).", "HSE06 single point of a crystal (2 atoms): 8 s on 16 vCPUs (Intel Xeon).", "r²SCAN+rVV10 single point of a joined cell (102 atoms): 43 s on 16 vCPUs (AMD EPYC)."]}